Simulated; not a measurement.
{"title": "A matched pair for the selective deposition of Mo: MoCl₅, with butanal as the inhibitor, on Mo(110) and on SiO₂", "precursor": "MoCl₅ [molybdenum pentachloride]", "inhibitor": "butanal", "co-reactant": "H₂ [hydrogen]", "series": ["Selective deposition: MoCl₅ [molybdenum pentachloride], after butanal, on two surfaces. The first is each member in turn, and the second is amorphous SiO₂ with 4.1 OH per nm²", "Selective deposition: each precursor, after butanal, on two surfaces. The first is bare Mo(110), and the second is amorphous SiO₂ with 4.1 OH per nm²", "Selective deposition: MoCl₅ [molybdenum pentachloride], after each inhibitor, on two surfaces. The first is bare Mo(110), and the second is amorphous SiO₂ with 4.1 OH per nm²", "Selective deposition: MoCl₅ [molybdenum pentachloride], after butanal, on two surfaces. The first is bare Mo(110), and the second is each member in turn"], "method": "Plane-wave PAW DFT, on periodic slabs. Learned potentials quenched any glass and proposed the poses and paths, and r²SCAN+rVV10 refined the lowest, so it gives the structures, bond lengths and charges. The other functionals' energies are single points on those structures, with hybrids only where the slab has a gap. A lower pose or path may exist, and only a few sorts of first reaction were searched. On a layer those were up to three sorts at what is left of the surface, and one attack on the inhibitor.", "known_errors": "Such calculations failed our test of whether they predict a measured selectivity. A kinetic rule, which we fixed beforehand, turned their energies into a call of growth on one surface, on the other, or with no selectivity. It was right for 22 of 50 published cases (44%), where always saying “no selectivity” is right for 25. Of the 25 selective cases it got 6 and had 3 backwards, and it called 9 of the other 25 selective. Where all the functionals agreed it was right for 19 of 38. On 24 further cases it got 11, as does that same guess. This tests the slabs, the energies and that rule together, and says nothing of any one energy's accuracy. The simpler comparisons of rates that are given here weren't tested themselves, and neither they nor the methods' agreement should be read as a forecast of whether or where a film grows. Each surface is one small, ideal patch, which is taken to stay as it is. A rate is that of the most reactive site that was found, however scarce, so a face with few such sites can seem as reactive as one with many. Steps, grain boundaries, dirt, later reactions, the precursor's decomposition in the gas and the growth of nuclei are left out, so a ratio of first steps' rates isn't a film's selectivity. This method's transition states missed our check against measurements: r²SCAN+rVV10 put 18 of 19, mostly of small molecules on silicon and metals, lower against the gas than experiments do, and was off by 0.38 eV on average (76% of their mean size, or 3.7 decades in a rate at 250 °C), and rev-vdW-DF2 by 0.30 eV (59%). A second check judged r²SCAN+rVV10's mean errors by pass marks that we fixed beforehand. Its measurements are mostly of small molecules, and its desorptions mostly of weakly bound ones, near 200 K. The 55 free-energy barriers to desorption from metals were 22% off, mostly too high, which passes, but is no better than guessing one value for all (rev-vdW-DF2 was 30% off, mostly too low, and misses). Without Au and Ag r²SCAN+rVV10's error is 32%, which would miss. The 31 on bare oxides and graphite were 18% off, which passes (rev-vdW-DF2 was 29% off, and misses). The 20 prefactors of desorption were 1.5 decades off, mostly too high, which only just passes, but is no better than guessing one value for all. The 16 free-energy barriers to a first reaction on metals were 26% off, mostly too low, which misses (rev-vdW-DF2 was 26% off, mostly too low, and misses). The 14 free-energy barriers to a layer's decomposition on metals were 51% off, mostly too high, which misses, and is no better than guessing one value for all (rev-vdW-DF2 was 50% off, and misses). The worst was four times too high, in a perfect layer that left its fragments no free site, and 3 more layers gave no value. The 10 chances that a precursor reacts at a collision were 4.2 decades off, too high in 8, which misses, and is no better than guessing one value for all (rev-vdW-DF2 was 4.0 decades off, too high in 8, and misses). About half of those references are our estimates from the dose that saturates a face, whereas the calculation is for its best site. The 12 chances that H₂ or CH₄ reacts at a collision with a metal were 1.6 decades off, too high in 12, which passes (rev-vdW-DF2 was 1.0 decades off, too high in 10, and passes). The 43 full layers' densities were 27% off, which misses. On metals the outcome was right for 42 of 43 molecules that react on heating, and 18 of 27 that leave whole, which misses. Another 5 of its slowest cases hadn't ended. No rate was checked for a precursor of Mo, Ru or Hf, on a native oxide, or for any precursor on a layer. The SiO₂ slab isn't in its lowest form. The values here count from the slab as it was prepared, unless they say otherwise.", "definitions": "Energies are electronic ones, in eV, with no zero-point term. A binding energy, a top and a reaction energy count from the surface and the molecule apart, and are negative where they lie lower. A reaction's top is its highest saddle, or what stands in for one, and its products may lie higher still. Its barrier is that top above the whole molecule's bound state, as it's given. No barrier was searched between that state and the gas or a path's start, so the desorption barrier is taken as the binding's size. A reaction's values are those of the site where its path was followed, and its product may lie lower at another. A table of the fastest reaction's rates takes each method's own fastest at each temperature. But on a layer each reaction's way in from the gas was followed too, and gives the top where it's the harder step. A layer's loss counts from the intact layer, with any co-reactant apart. It's that of one of the better-held molecules, so a weaker one may go sooner, and the last ones later. A method that has no value for it is given r²SCAN+rVV10's in the fates. Those and the uptakes are a freshly dosed layer's, before any co-reactant. A star marks what is bound to the surface, and ·H a molecule or ligand that has taken up a hydrogen.", "rates": {"about": "Rates are by transition-state theory, from each named method's energies on r²SCAN+rVV10's structures, with a value for each temperature. The spread is the range of the methods' logarithms. rev-vdW-DF2 and optB88-vdW are close kin, so their agreement shows little. Gases are ideal, with their translation, rigid rotation, symmetry number and spin. Calculated vibrations are r²SCAN+rVV10's harmonic ones, of the whole molecule and of the surface's light atoms that it engages. A small imaginary one counts as real, and any under 50 cm⁻¹ is raised to that. Vibrations from the clean face are r²SCAN+rVV10's harmonic ones for the same sort of state without the inhibitor, so they leave out any entropy that crowding takes. Estimated vibrations come from a rule of ours, which turns a gas's rigid motions into soft vibrations and is fitted to calculated ones, so their prefactors are only typical ones. On 919 calculated states, most of them outside that fit, it misses the free energy's thermal part by 12% on average (about 13-fold in a rate at 280 °C), and by far more with bulky ligands, so it's shifted to match a like calculated state where there is one. Every site is taken to cover 0.2 nm², to match the calculated one, to ignore its neighbours and to trap each molecule that strikes it while it's empty. Desorption follows from that by detailed balance. “At once” marks a constant over kT/h, about 10¹³ s⁻¹, where this theory fails and no spread is given. A reaction's rate is how fast an unreacted site is converted for good, if that were its only reaction. A product can fall back until its by-product leaves, or until a further step uses it up, which is assumed to take a second. Only the time that a site spends unreacted is counted, unless a reaction's note says otherwise, so a rate can exceed that step's. A reaction with no barrier, whose product lies below the bound molecule, is taken straight from the gas, with no wait as that molecule, so its rate is an upper limit. A layer's group that leaves as a molecule counts as lost only once it's in the gas. An H atom that splits off an arriving molecule on a metal is assumed not to return. The rate includes the wait for a molecule, so it can't exceed the collisions, and methods that all reach that limit may still differ on the barrier. Tunnelling, other conformers and a weakly bound molecule's free gliding are left out, so the spread isn't the whole error. These are single steps on an ideal face, and not rates of growth.", "celsius": [250, 400, 550], "pressures_Pa": {"precursor": 10, "inhibitor": 100, "co-reactant": 100}}, "surfaces": {"Mo(110)": {"is": "bare Mo(110)", "work_function_eV": {"r²SCAN+rVV10": 4.74}}, "SiO₂": {"is": "amorphous SiO₂ with 4.1 OH per nm²", "note": "This is one patch of 1.5 nm² of one glass, whose sites differ from each other and from other patches'. It has strained small rings, and hollows about 5 Å deep.", "slab's_band_edges_from_the_vacuum_eV": {"r²SCAN+rVV10": {"highest_filled": -8.15, "lowest_empty": -1.93}, "HSE06-D3(BJ)": {"highest_filled": -9.09, "lowest_empty": -1.75}}}}, "precursor_on_the_clean_surfaces": {"Mo(110)": {"cell": "1.12 nm², 64 atoms before the gas, 3×3 k-points and 510 eV", "doubts": ["Some of these results are doubtful; see the notes after them."], "whole_molecule": {"held_by": "4 bonds between its Mo and the face's Mo and 8 bonds between its Cl and the face's Mo", "shortest_distances_Å": {"its Mo to the face's Mo": 2.58, "its Cl to the face's Mo": 2.41}, "its_most_stretched_bond": "Mo–Cl, by 16%", "bader_charge_of_the_bound_molecule_e": -1.8, "binding_energy_eV": {"r²SCAN+rVV10": -6.78, "rev-vdW-DF2": -6.31, "optB88-vdW": -6.23, "spread": "0.55 eV (8%)"}, "vibrations": "calculated", "desorption": {"log10_prefactor_per_second_at_400_C": 17.4, "log10_rate_constant_per_second": {"r²SCAN+rVV10": [-46.6, -32.3, -23.3], "rev-vdW-DF2": [-42.0, -28.8, -20.4], "optB88-vdW": [-41.3, -28.2, -19.9], "spread": [5.3, 4.1, 3.4]}}}, "fastest_reaction_by_r²SCAN+rVV10_at_400_C": {"equation": "MoCl₅ → MoCl₄* + Cl*", "doubts": ["Some of these results are doubtful; see the notes after them."], "sort": "scission of its Mo–Cl bond", "bader_charge_of_the_gas's_atoms_at_its_end_e": -2.19, "reaction_energy_eV": {"r²SCAN+rVV10": -7.56, "rev-vdW-DF2": -6.98, "optB88-vdW": -6.85, "spread": "0.71 eV (9%)"}, "vibrations": "calculated", "notes_on_the_results": {"doubts": ["No barrier was found on the path to its product, so its rate is an upper limit."]}}, "notes_on_the_results": {"doubts": ["The search for poses also met a reacted state (MoCl₅ → MoCl₃* + Cl* + Cl*) at about -7.7 eV in r²SCAN+rVV10, below the bound molecule and every product on the surface that is given. No path to it is given, so the molecule may be held more firmly than these values and rates suggest."]}}, "SiO₂": {"cell": "1.45 nm², 101 atoms before the gas, 1×1 k-points and 540 eV", "whole_molecule": {"held_by": "1 bond between its Mo and the face's O and 1 hydrogen bond between its Cl and the face's H", "shortest_distances_Å": {"its Mo to the face's O": 2.28, "its Cl to the face's H": 2.11}, "bader_charge_of_the_bound_molecule_e": -0.04, "binding_energy_eV": {"r²SCAN+rVV10": -1.08, "rev-vdW-DF2": -0.9, "optB88-vdW": -1.18, "HSE06-D3(BJ)": -1.15, "spread": "0.28 eV (26%)"}, "vibrations": "calculated", "desorption": {"log10_prefactor_per_second_at_400_C": 17.6, "log10_rate_constant_per_second": {"r²SCAN+rVV10": [8.3, 10.4, 11.7], "rev-vdW-DF2": [10.0, 11.7, 12.8], "optB88-vdW": [7.4, 9.7, 11.1], "HSE06-D3(BJ)": [7.6, 9.9, 11.3], "spread": [2.6, 2.0, 1.7]}}}, "fastest_reaction_by_r²SCAN+rVV10_at_400_C": {"equation": "O–H* + MoCl₅ → O–MoCl₄* + HCl", "doubts": ["Some of these results are doubtful; see the notes after them."], "sort": "exchange of its Cl with the face's O–H", "lengths_at_its_top_Å": {"O–H, parting": 1.83, "H–Cl, forming": 1.31, "Mo–O, forming": 1.96}, "reaction_energy_with_the_by_product_in_the_gas_eV": {"r²SCAN+rVV10": -0.2, "rev-vdW-DF2": -0.15, "optB88-vdW": -0.4, "HSE06-D3(BJ)": -0.35, "spread": "0.25 eV (125%)"}, "the_same_with_the_product_settled_to_a_lower_form_which_the_rates_do_not_use_eV": {"r²SCAN+rVV10": -0.67, "rev-vdW-DF2": -0.5, "optB88-vdW": -0.65, "HSE06-D3(BJ)": -0.72, "spread": "0.22 eV (33%)"}, "desorption_barrier_of_the_by_product_eV": {"r²SCAN+rVV10": 0.34, "rev-vdW-DF2": 0.31, "optB88-vdW": 0.4, "HSE06-D3(BJ)": 0.37, "spread": "0.09 eV (26%)"}, "vibrations": "calculated", "log10_prefactor_per_second_at_400_C": 13.3, "notes_on_the_results": {"doubts": ["Another proposed path, which might be lower, came to nothing in DFT."]}}, "other_reactions": [{"equation": "MoCl₅ → MoCl₄* + Cl*", "no_result": "DFT followed it, but its top, its product or its rate was unsound, so its values are left out. As calculated it wasn't clearly faster than those that are given, though it might be."}]}}, "inhibitor_on_the_clean_surfaces": {"Mo(110)": {"cell": "1.12 nm², 64 atoms before the gas, 3×3 k-points and 540 eV", "whole_molecule": {"held_by": "2 bonds between its O and the face's Mo and 4 bonds between its C and the face's Mo", "shortest_distances_Å": {"its O to the face's Mo": 2.08, "its C to the face's Mo": 2.26}, "its_most_stretched_bond": "C–O, by 18%", "bader_charge_of_the_bound_molecule_e": -1.02, "binding_energy_eV": {"r²SCAN+rVV10": -2.6, "rev-vdW-DF2": -2.31, "optB88-vdW": -2.25, "spread": "0.35 eV (13%)"}, "vibrations": "calculated", "desorption": {"log10_prefactor_per_second_at_400_C": 18.4, "log10_rate_constant_per_second": {"r²SCAN+rVV10": [-6.2, -0.7, 2.7], "rev-vdW-DF2": [-3.4, 1.5, 4.5], "optB88-vdW": [-2.9, 1.9, 4.9], "spread": [3.3, 2.6, 2.2]}}}, "fastest_reaction_by_r²SCAN+rVV10_at_400_C": {"equation": "butanal → C₄H₇O* + H*, by C–H scission", "doubts": ["Some of these results are doubtful; see the notes after them."], "sort": "scission of one of its C–H bonds", "lengths_at_its_top_Å": {"C–H, parting": 1.58}, "bader_charge_of_the_gas's_atoms_at_its_end_e": -1.55, "vibrations": "calculated", "log10_prefactor_per_second_at_400_C": 13.2, "notes_on_the_results": {"doubts": ["By r²SCAN+rVV10 at 400 °C its H could return within a second, so its rate holds only if that H is carried off."]}}}, "SiO₂": {"cell": "1.45 nm², 101 atoms before the gas, 1×1 k-points and 540 eV", "whole_molecule": {"held_by": "2 hydrogen bonds between its O and the face's H", "shortest_distances_Å": {"its O to the face's H": 1.8}, "bader_charge_of_the_bound_molecule_e": 0.05, "binding_energy_eV": {"r²SCAN+rVV10": -1.19, "rev-vdW-DF2": -1.14, "optB88-vdW": -1.36, "HSE06-D3(BJ)": -1.23, "ωB97M-V": -1.19, "spread": "0.22 eV (18%)"}, "vibrations": "calculated", "desorption": {"log10_prefactor_per_second_at_400_C": 17.8, "log10_rate_constant_per_second": {"r²SCAN+rVV10": [7.6, 9.9, 11.3], "rev-vdW-DF2": [8.1, 10.2, 11.6], "optB88-vdW": [5.9, 8.6, 10.2], "HSE06-D3(BJ)": [7.2, 9.5, 11.0], "ωB97M-V": [7.6, 9.9, 11.3], "spread": [2.2, 1.6, 1.4]}}}, "fastest_reaction_by_r²SCAN+rVV10_at_400_C": {"equation": "butanal → C₄H₈O*, with new covalent bonds", "sort": "a reaction in which the face's O–Si bond parts", "lengths_at_its_top_Å": {"O–Si, parting": 1.91, "C–O, forming": 1.87, "O–Si, forming": 1.84}, "bader_charge_of_the_gas's_atoms_at_its_end_e": -0.22, "vibrations": "calculated and estimated", "log10_prefactor_per_second_at_400_C": 12.0}, "other_reactions": [{"equation": "O–H* + butanal → O–(butanal·H)*", "notes_on_the_results": {"doubts": ["At 400 °C its product mostly falls back."]}}]}}, "inhibitor_layers": {"Mo(110)": {"form": "a layer of C₄H₇O from butanal, held by O–Mo and C–Mo bonds (butanal → C₄H₇O* + ½ H₂)", "molecules_in_the_cell": 9, "molecules_per_nm2": 5.9, "height_Å": 5.9, "bonds_to_the_face": {"C–Mo": {"for_each_molecule": 2.0, "mean_Å": 2.39}, "O–Mo": {"for_each_molecule": 2.4, "mean_Å": 2.19}}, "share_of_the_face_hidden_from_above": 1.0, "widest_opening_from_above_Å": 0.3, "widest_opening_with_one_missing_Å": 0.4, "energy_of_adding_the_first_eV": {"r²SCAN+rVV10": -2.38, "rev-vdW-DF2": -2.19, "optB88-vdW": -2.13, "spread": "0.25 eV (11%)"}, "loss_by_H₂": {"equation": "C₄H₇O* + H₂ → butanal + H*", "doubts": ["Some of these results are doubtful; see the notes after them."], "reaction_energy_with_the_by_product_in_the_gas_eV": {"r²SCAN+rVV10": 0.95, "rev-vdW-DF2": 0.86, "optB88-vdW": 1.01, "spread": "0.15 eV (16%)"}, "vibrations": "calculated", "log10_rate_per_molecule_per_second": {"r²SCAN+rVV10": [-3.7, -1.8, -0.6], "rev-vdW-DF2": [-4.6, -2.5, -1.1], "optB88-vdW": [-3.6, -1.7, -0.5], "spread": [1.0, 0.8, 0.6]}, "notes_on_the_results": {"doubts": ["Its saddle is very loose, or another motion's.", "This is of H₂'s binding. No bound state of the whole molecule was found.", "The layer is crowded, in that its weakest molecule gains 1.8 eV less than a lone one in r²SCAN+rVV10. Any one molecule's loss can relieve that, so a fast loss may only thin the layer."]}}}, "SiO₂": {"no_layer": "No layer was built, since by r²SCAN+rVV10 the whole molecule leaves within a second even at 100 °C, and no reaction that was found would leave a lasting product within an hour at 1 kPa and up to 400 °C."}}, "precursor_on_a_layer_with_one_molecule_missing": {"Mo(110)": {"cell": "1.54 nm², with 184 atoms in the slab and its layer, 2×2 k-points and a cutoff of 540 eV", "doubts": ["Some of these results are doubtful; see the notes after them."], "whole_molecule": {"held_by": "the charge that it has traded with the surface, with no bond or hydrogen bond, going by distances", "shortest_distances_Å": {"its Cl to an inhibitor's H": 2.66}, "height_of_its_Mo_above_the_undisturbed_layer's_highest_heavy_atom_Å": 1.1, "bader_charge_of_the_bound_molecule_e": -0.81, "binding_energy_eV": {"r²SCAN+rVV10": -1.83, "rev-vdW-DF2": -1.4, "optB88-vdW": -1.67, "spread": "0.43 eV (23%)"}, "vibrations": "estimated", "desorption": {"log10_prefactor_per_second_at_400_C": 16.8, "log10_rate_constant_per_second": {"r²SCAN+rVV10": [0.6, 4.2, 6.5], "rev-vdW-DF2": [4.7, 7.5, 9.1], "optB88-vdW": [2.2, 5.5, 7.5], "spread": [4.1, 3.3, 2.6]}}}, "fastest_reaction_by_r²SCAN+rVV10_at_400_C": {"doubts": ["Some of these results are doubtful; see the notes after them."], "sort": "scission of its Mo–Cl bond", "reaction_energy_eV": {"r²SCAN+rVV10": -2.86, "rev-vdW-DF2": -2.04, "optB88-vdW": -2.21, "spread": "0.82 eV (29%)"}, "vibrations": "from the clean face and estimated", "log10_prefactor_per_second_at_400_C": 12.4, "notes_on_the_results": {"doubts": ["A constrained structure stands in for its transition state, so its rate is rough.", "Its top is a structure with the whole precursor held where its way in between the inhibitors was hardest in the learned potential. That top, and so the barrier, are those of getting in between the inhibitors, and not of the change in bonds.", "The search moved inhibitors by up to 1.9 Å across the face, and the energies include that. No barrier to those moves was calculated, so the layer may block more than this shows.", "Other bonds changed too, or an inhibitor was pushed up, and the energies include that."]}}, "notes_on_the_results": {"doubts": ["The bound precursor is partly or wholly an ion, with no bond to the face or the layer. Such ions repel, so this binding holds only for about one to a cell, and doesn't show that they would fill the sites. No hybrid checked that transfer of charge, which semilocal functionals tend to overstate."]}}}, "comparison": {"about": "These are calculated steps on ideal slabs, and no forecast of whether or where a film grows, even where the methods agree. A rule that we built on such steps called 22 of 50 published cases of selective deposition rightly (44%), where always saying “no selectivity” gets 25. What follows comes from the same states as the rates above. The precursor's uptake is how often an empty site gains it for at least a second. Where the bound molecule stays that long, every collision is assumed to count, less any that a calculated saddle before that state turns back. Otherwise it's the collisions times the chance of its likeliest reaction that leaves its central atom there. It has a range where a product can fall back or carry that atom off, or where the whole molecule, if it ignored its neighbours, would fill most sites but leaves within a second, as the further step that uses that state up takes a second or no time. Where r²SCAN+rVV10 has a by-product leave within that second, its calculated exit is the further step, and gives no range. By our own criterion the inhibitor stays where a lone molecule takes the layer's form within 100 s at 100 Pa, and then can't return to the gas within a second. A form that loses an H to a metal, or an acidic one to a bare metallic nitride's N or a metal's adsorbed O (whose hop to the metal is assumed), stays instead unless it's over 0.2 eV uphill in free energy, with that H adsorbed or gone as H₂ at 0.1 Pa, and always where we lack the H's energy. The layer is then taken to be complete, unless heat removes one of its molecules, or takes one over the top of a scission on a metal (other than a β hydrogen's), within a second, which may only thin it, and the precursor then has no rate. Nor has it where a form that wouldn't last crosses such a top, or loses one of two fragments other than H, sooner than it returns to the gas. Otherwise, where no form stays the surface is taken to be clean, though a few molecules may still break there, and where only another form does, whose layer wasn't calculated, the precursor has no rate. A layer is full by our own cut-off on what a further molecule gains, and a missing molecule's site is as it was before the inhibitor came. Further bonds, cross-links and reactions of a molecule's leftover ligands are left out, and only a few sorts of loss were searched. A form that has given off a by-product is assumed not to return, though on a hydroxylated oxide it might, by taking a neighbouring OH's proton.", "the_inhibitor's_fate": {"Mo(110)": {"note": "These leave out its decomposition, which has no calculated rate.", "r²SCAN+rVV10": ["stays unless it decomposes", "stays but may not fill its layer", "stays but may not fill its layer"], "rev-vdW-DF2": ["stays but may not fill its layer", "stays but may not fill its layer", "stays but may not fill its layer"], "optB88-vdW": ["stays but may not fill its layer", "stays but may not fill its layer", "stays but may not fill its layer"]}, "SiO₂": {"r²SCAN+rVV10": ["reacts too slowly to stay", "reacts too slowly to stay", "reacts too slowly to stay"], "rev-vdW-DF2": ["reacts too slowly to stay", "reacts too slowly to stay", "doesn't stay"], "optB88-vdW": ["reacts too slowly to stay", "reacts too slowly to stay", "doesn't stay"], "HSE06-D3(BJ)": ["reacts too slowly to stay", "reacts too slowly to stay", "reacts too slowly to stay"], "ωB97M-V": ["reacts too slowly to stay", "reacts too slowly to stay", "reacts too slowly to stay"]}}, "log10_of_the_precursor's_uptake_on_Mo(110)_over_that_on_SiO₂": {"without the inhibitor": {"r²SCAN+rVV10": [1.0, 1.8, 2.2], "rev-vdW-DF2": [2.0, 2.5, 2.8], "optB88-vdW": [0.0, 0.4, 1.0], "spread": [2.0, 2.1, 1.8]}}, "at_400_C": {"the inhibitor": "By r²SCAN+rVV10, on Mo(110) the inhibitor stays but may not fill its layer, and on SiO₂ it reacts too slowly to stay. On Mo(110) H₂ removes a better-held molecule of the layer in very roughly 10^2 s (C₄H₇O* + H₂ → butanal + H*, +0.9 eV), which may only thin it, as it's crowded. What that leaves can differ from the calculated gap. On Mo(110) the full layer's free energy is about 0.4 eV a cell above that of 6 of its 9 molecules, with its by-product at 0.1 Pa, so it may not fill. On Mo(110) no rate is given for the layer's loss by heat. The film's own surface is like Mo(110), so in this model further doses of the inhibitor would fare on the film as they do there.", "without the inhibitor": "By r²SCAN+rVV10, on Mo(110) the precursor binds by 6.8 eV and stays, and is assumed to be taken up at every collision, which is an upper limit, as any barrier on its way in is left out. On SiO₂ the precursor is taken up by reacting (O–H* + MoCl₅ → O–MoCl₄* + HCl), at about 10^2 s⁻¹. On SiO₂ that reaction may have an easier way than the one that is given, so the rate may be too low. Its calculated uptake is at least tenfold faster on Mo(110) by r²SCAN+rVV10 and rev-vdW-DF2, but within tenfold on the two by optB88-vdW. It's over 1 s⁻¹ on both by all 3 methods."}}}